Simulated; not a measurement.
{"formula": "Ga2MoO6", "space_group": "P4_2/mnm", "property": "Seebeck coefficient against doping and temperature", "of": {"carriers": "electrons"}, "method": {"name": "Boltzmann equation at a constant relaxation time, on r²SCAN's bands with spin–orbit coupling", "program": "The DFT code and BoltzTraP2 26.3.1", "known_error": "In our only tests with gaps over 1 eV in r²SCAN, on three oxides and TiCoSb, whose gaps reach 2.2 eV, it fell short of all 14 measured coefficients, typically by a third. Our checks add no k-points between the lines that a note describes, so a value can occasionally be off by several times what they show, above all where many bands cross near an edge, as in a supercell."}, "notes": ["Each mass is that of one parabolic band with as many electrons and the same conductivity or Seebeck coefficient. Those are of the electrons alone, and count the undoped crystal's own among them.", "The values without an axis are for grains of all orientations side by side.", "While one sign of carrier conducts, the coefficient depends on how the relaxation time changes with energy, and not on its length. The second set of values has scattering in proportion to the density of states, which in doped crystals missed measurements by more, nearly always falling short, and sometimes had the wrong sign.", "The highest power factor is sought among the dopings of 10¹⁷ to 10²¹ per cm³ that give the coefficient the carriers' own sign, and leave the Fermi level within 0.5 eV of the gap.", "Doping only moves the Fermi level in the static crystal's bands, which is crude at 10²¹ per cm³. Phonon drag and polarons are left out, and whether the crystal can be so doped or so heated isn't calculated."], "caution": "Some of these results are doubtful; see the notes after them.", "structure": {"cell": {"a": 4.58, "c": 8.853}, "sites": [["Ga", "4e", 0, 0, 0.3364], ["Mo", "2a", 0, 0, 0], ["O", "4f", 0.2986, 0.2986, 0], ["O", "8j", 0.3041, 0.3041, 0.3393]], "relaxed_in": "r²SCAN", "starting_structure": "a calculated one from the Alexandria database"}, "values": {"net_doping_per_cm3": [1e+18, 1e+19, 1e+20, 1e+21], "seebeck_coefficient_microvolt_per_K": {"300 K": [-471, -276, -110, -30], "600 K": [-566, -369, -184, -61], "900 K": [-567, -426, -236, -90]}, "seebeck_coefficient_with_scattering_by_density_of_states_microvolt_per_K": {"300 K": [-420, -227, -71, null], "600 K": [-508, -312, -130, -13], "900 K": [-537, -363, -173, -27]}, "seebeck_coefficient_by_axis_microvolt_per_K": {"a": {"300 K": [-468, -274, -107, -27], "600 K": [-562, -365, -180, -56], "900 K": [-511, -420, -231, -86]}, "c": {"300 K": [-472, -278, -112, -32], "600 K": [-569, -372, -187, -63], "900 K": [-600, -430, -239, -91]}}, "conductivity_over_relaxation_time_1e18_per_ohm_m_s": {"300 K": [0.038, 0.38, 3.5, 26], "600 K": [0.035, 0.35, 3.3, 25], "900 K": [0.036, 0.32, 3.1, 24]}, "conductivity_over_relaxation_time_by_axis_1e18_per_ohm_m_s": {"a": {"300 K": [0.021, 0.21, 2.0, 13], "600 K": [0.019, 0.19, 1.8, 13], "900 K": [0.02, 0.17, 1.6, 12]}, "c": {"300 K": [0.07, 0.7, 6.7, 52], "600 K": [0.066, 0.66, 6.4, 50], "900 K": [0.067, 0.61, 5.9, 47]}}, "undoped_seebeck_coefficient_microvolt_per_K": {"600 K": -386, "900 K": -274}, "undoped_seebeck_coefficient_with_scattering_by_density_of_states_microvolt_per_K": {"600 K": -700, "900 K": -484}, "undoped_seebeck_coefficient_by_axis_microvolt_per_K": {"a": {"600 K": null, "900 K": null}, "c": {"600 K": -704, "900 K": -514}}, "undoped_conductivity_over_relaxation_time_1e18_per_ohm_m_s": {"600 K": 0.0003, "900 K": 0.014}, "undoped_conductivity_over_relaxation_time_by_axis_1e18_per_ohm_m_s": {"a": {"600 K": 0.00022, "900 K": 0.0099}, "c": {"600 K": 0.00047, "900 K": 0.022}}, "undoped_carriers_of_each_sign_per_cm3": {"600 K": 6100000000000000.0, "900 K": 3.1e+17}, "fermi_level_above_the_conduction_band_bottom_eV": {"300 K": [-0.08, -0.01, 0.08, 0.34], "600 K": [-0.21, -0.09, 0.05, 0.33], "900 K": [-0.36, -0.19, 0.01, 0.31]}, "conductivity_mass_in_electron_masses": {"300 K": [0.75, 0.75, 0.79, 1.1], "600 K": [0.81, 0.81, 0.85, 1.1], "900 K": [0.89, 0.89, 0.92, 1.2]}, "seebeck_mass_in_electron_masses": {"300 K": [0.84, 0.84, 0.87, 1.0], "600 K": [0.88, 0.88, 0.9, 1.0], "900 K": [0.92, 0.92, 0.94, 1.1]}, "highest_power_factor_over_relaxation_time_1e10_W_per_m_K2_s": {"300 K": 4.4, "600 K": 12, "900 K": 21}, "doping_at_that_power_factor_per_cm3": {"300 K": 7e+19, "600 K": 2e+20, "900 K": 4e+20}, "seebeck_coefficient_at_that_power_factor_microvolt_per_K": {"300 K": -133, "600 K": -135, "900 K": -141}, "gap_of_these_bands_eV": 1.01}, "ground_state": {"method": "r²SCAN", "program": "dft", "energy_above_hull_meV_per_atom": 72, "magnetic_order": "none"}, "notes_on_the_results": {"notes": ["The undoped crystal's own electrons and holes change the coefficient by 10 μV/K or more up to 10¹⁸ per cm³ at 900 K, and the second set's often at heavier doping and lower temperature too. Those values hang on the gap, and on giving electrons and holes the same relaxation time. r²SCAN usually makes a gap too narrow. HSE06 gives these bands a gap of 2.00 eV.", "The bands have a gap of 1.01 eV, against a gap of 1.01 eV without spin–orbit coupling.", "Within 0.3 eV of their bottom, the conduction bands have minima at Γ (one valley).", "The sums count the calculated bands' states within 1.2 eV of the band edges, with BoltzTraP2's limit on the Fermi function's argument (fd._FD_XMAX) set to 60. For the second set, our script finds the mean squared velocity at each energy in bins of 0.005 meV, on up to eight randomly shifted k-meshes.", "BoltzTraP2 interpolated the bands from 258 k-points that symmetry leaves distinct, and misses further points near the edges by about 1 meV. The crystal's lattice planes lie up to 8.9 Å apart, so each k-point near a band edge was put on a line of 12 across the zone, at right angles to those planes. As a check, the sums were repeated with lines of half as many, and with a Fourier series that is smoother from one line to the next, each time with other random shifts. That changes the given tables of Seebeck coefficients and conductivities by 5% or less, with a coefficient's size taken as at least 86 μV/K and at most 500. Any that it changes by over 5%, or doesn't give, is null, as is an axis's coefficient wherever its conductivity is. So is any mass or power factor that rests on one, or itself changes by over 10%, or whose best doping isn't settled.", "The undoped values hang on the gap, and the coefficient above all on the assumption that electrons and holes have the same relaxation time. At 600 K they hold only for a perfect crystal, since a real one's defects can outnumber so few carriers. At 300 K so few carriers cross the gap that they aren't given.", "The remaining notes are on the crystal's structure and ground state.", "At its size, the gap in r²SCAN is typically 20 to 40% too narrow, by our tests, and can be under half the real one."]}, "run_times": {"this_property": ["r²SCAN+SOC single point with band energies, 3 runs (18 atoms, 75 k-points): from 12 s (bands at 30 k-points) to 18 s (bands at 55 k-points) on 16 vCPUs (AMD EPYC), summing to 46 s.", "r²SCAN+SOC single point with band energies (18 atoms, 75 k-points, bands at 168 k-points): 5.4 min on 16 vCPUs (Intel Xeon).", "BoltzTraP2, band interpolation and Boltzmann transport, 3 runs (18 atoms, 13 bands): from 12 s (258 irreducible k-points) to 19 s (190 irreducible k-points) on 4 vCPUs (AMD EPYC), summing to 49 s.", "BoltzTraP2, band interpolation and search for valleys (18 atoms, 13 bands, 96 irreducible k-points): 2 s on 4 vCPUs (AMD EPYC).", "Together these used 1.7 vCPU-hours."]}}